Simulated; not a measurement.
{"material": "amorphous Al₇₁Si₂₉ oxynitride with 18% N", "family": "silicate glasses and oxynitrides", "design": {"base": "Al", "second": "Si", "second_percent": 29, "third": null, "third_percent": 0, "fourth": null, "fourth_percent": 0, "nitrogen": 18}, "nominal_atomic_percent": {"Al": 28.3, "N": 10.83, "O": 49.32, "Si": 11.56}, "method": "One cell of this glass, which learned potentials quenched from the melt and DFT then relaxed. One cell's values scatter about the glass's. Springs kept the hot anions from pairing. So fast a quench leaves more disorder than a real glass has, and the composition may really crystallise or unmix. VASP then calculated the cells in r²SCAN+rVV10 at one k-point, without spin. A cell counts as relaxed if no force is over 0.15 eV/Å. A learned potential proposes how the ions follow a strain or a field, and directions in which it slides are pinned. That can leave one cell's modulus a fifth too high. The moduli are Voigt's averages, an upper bound. Neighbours are counted within 1.32 times the cation's usual distance to its three nearest anions, and their means are over the cations. The mean bond length averages each kind of bond's median. The formation energy is from the elements' crystals and molecules, whose runs had their own cutoff and k-meshes, with no correction. The electrons' responses are plain r²SCAN's. The spectrum is of independent electrons on a finer mesh, with the empty bands raised by HSE06's shift. Tauc's line is fitted where α is 30,000 to 200,000 per cm, and no gap is given where it ends well below the cells' lowest transitions. The index is at 633 nm, from ε∞ in a finite field, with that spectrum's dispersion.", "check_against_measurements": {"summary": "Against measurements on dense films and bulk glasses of oxides and oxynitrides, this method's mean error, and its root-mean-square error in a change, were: density 1% low and 5% (45 cases); Young's modulus 18% low and 21% (29 cases); index 1% high and 3% (34 cases); dielectric constant κ 3% low and 37% (76 cases); Tauc gap 13% low and 23% (31 cases, and 1 with no value). Over amorphous materials of all sorts, they were 1% high and 2% for 50 bond lengths, and 1% high and 13% for 53 coordination numbers. No formation energy or thermal conductivity was compared.", "properties": {"density": {"bar": "met", "least_change_taken_as_resolved": "12%"}, "Young's modulus": {"bar": "missed, with an error in a change of 21% (23% among films), against a bar of 11% and 64% for predicting no change", "least_change_taken_as_resolved": "26%"}, "refractive index": {"bar": "missed, with an error in a change of 4.1% among films, against a bar of 3.5% and 19% for predicting no change", "least_change_taken_as_resolved": "7%"}, "dielectric constant κ": {"bar": "missed, with an error in a change of 37% (45% among films), against a bar of 15% and 90% for predicting no change", "least_change_taken_as_resolved": "57%"}, "Tauc gap": {"bar": "missed, with an error in a change of 23%, against a bar of 9% and 39% for predicting no change", "least_change_taken_as_resolved": "26%"}, "mean bond length": {"bar": "missed, with an error in a change of 2.7% among films, against a bar of 2% and 22% for predicting no change", "least_change_taken_as_resolved": "4%"}, "mean coordination number": {"bar": "missed, with an error in a change of 13% (15% among films), against a bar of 10% and 69% for predicting no change", "least_change_taken_as_resolved": "17%"}}}, "atoms_in_the_cell": {"Al": 29, "N": 11, "O": 51, "Si": 12}, "density_g_per_cm3": 2.907, "youngs_modulus_gpa": 130.758, "mean_coordination": 4.268, "mean_bond_length_angstrom": 1.784, "formation_energy_ev_per_atom": -2.729, "bulk_modulus_gpa": 91.94, "shear_modulus_gpa": 51.766, "failures": [], "structure_from_the_learned_potential": {"cubic_cell_side_angstrom": 10.633, "positions_angstrom": {"Al": [[4.784, 4.167, 9.571], [7.235, 5.271, 9.515], [0.302, 8.928, 8.249], [0.905, 7.533, 0.282], [8.799, 4.555, 6.245], [2.153, 1.201, 1.255], [6.707, 3.972, 4.098], [4.286, 1.356, 10.559], [0.825, 0.794, 6.602], [0.716, 3.697, 7.193], [2.663, 7.104, 7.927], [4.456, 9.546, 3.542], [8.342, 7.936, 1.384], [9.361, 5.277, 0.582], [0.611, 5.95, 5.349], [2.237, 8.603, 5.816], [6.28, 2.958, 7.152], [2.154, 3.5, 9.812], [9.477, 3.863, 2.962], [7.739, 1.196, 3.621], [6.162, 5.584, 1.534], [8.749, 6.442, 3.719], [9.462, 9.988, 0.207], [3.512, 5.965, 1.027], [0.134, 0.938, 3.416], [10.616, 5.96, 8.79], [6.716, 9.503, 5.614], [6.156, 5.927, 7.201], [3.707, 9.146, 0.521]], "N": [[1.341, 7.579, 9.073], [4.531, 8.821, 9.468], [6.088, 4.415, 8.233], [1.754, 2.165, 7.404], [3.775, 2.637, 9.244], [4.964, 9.447, 1.8], [4.7, 2.146, 6.617], [3.672, 2.21, 1.425], [6.65, 5.766, 3.439], [2.483, 7.548, 1.396], [5.534, 10.078, 6.854]], "O": [[9.467, 5.54, 2.343], [6.184, 4.438, 0.128], [6.557, 6.889, 8.822], [2.947, 0.067, 0.147], [1.16, 1.421, 4.918], [6.894, 0.63, 2.278], [0.256, 5.93, 0.074], [9.683, 0.896, 1.011], [0.282, 2.856, 3.233], [1.843, 6.915, 6.299], [3.39, 0.267, 8.138], [2.714, 8.758, 4.079], [1.331, 0.29, 2.412], [8.968, 5.186, 9.391], [7.433, 1.807, 7.739], [2.842, 3.346, 3.668], [9.469, 3.51, 1.01], [9.819, 7.17, 5.169], [1.152, 4.474, 8.731], [9.717, 7.652, 7.894], [9.493, 2.175, 9.334], [10.34, 10.033, 9.394], [7.683, 9.422, 0.596], [10.02, 8.378, 0.838], [5.819, 0.582, 10.505], [7.912, 6.127, 6.662], [9.369, 4.84, 4.587], [8.046, 8.73, 6.227], [9.252, 0.486, 3.944], [5.381, 3.005, 3.593], [3.21, 4.816, 10.402], [9.599, 3.13, 6.971], [7.72, 6.341, 0.696], [4.151, 0.255, 4.604], [6.685, 0.626, 5.008], [9.8, 0.642, 7.094], [8.0, 2.972, 3.371], [4.15, 6.312, 8.518], [5.043, 6.735, 0.433], [5.736, 8.491, 4.409], [8.234, 7.948, 3.061], [1.108, 2.379, 0.183], [1.388, 6.424, 3.748], [7.139, 3.824, 5.814], [3.465, 8.508, 7.087], [4.087, 6.835, 3.407], [10.401, 5.385, 6.963], [1.091, 9.637, 6.677], [5.28, 6.322, 5.778], [4.423, 4.807, 2.039], [1.22, 4.137, 5.468]], "Si": [[2.529, 7.36, 3.165], [1.487, 2.968, 4.376], [4.115, 3.247, 2.638], [5.108, 7.274, 9.483], [4.362, 9.625, 7.943], [5.5, 6.815, 4.262], [10.054, 2.219, 0.19], [9.009, 1.814, 7.816], [5.155, 0.751, 5.775], [3.391, 1.872, 7.733], [8.912, 7.461, 6.513], [6.303, 10.339, 1.15]]}}, "structure_relaxed_by_dft": {"cubic_cell_side_angstrom": 10.607, "positions_angstrom": {"Al": [[4.782, 4.153, 9.559], [7.226, 5.26, 9.509], [0.31, 8.908, 8.234], [0.907, 7.516, 0.274], [8.775, 4.547, 6.234], [2.14, 1.187, 1.254], [6.69, 3.957, 4.097], [4.271, 1.352, 10.531], [0.818, 0.781, 6.585], [0.707, 3.697, 7.177], [2.661, 7.068, 7.894], [4.441, 9.527, 3.528], [8.319, 7.911, 1.376], [9.348, 5.265, 0.578], [0.601, 5.927, 5.326], [2.229, 8.572, 5.795], [6.259, 2.952, 7.144], [2.15, 3.492, 9.797], [9.459, 3.865, 2.955], [7.717, 1.202, 3.611], [6.15, 5.56, 1.534], [8.734, 6.44, 3.717], [9.442, 9.962, 0.213], [3.506, 5.952, 1.031], [0.126, 0.927, 3.408], [10.598, 5.947, 8.769], [6.701, 9.491, 5.59], [6.131, 5.918, 7.196], [3.697, 9.122, 0.514]], "N": [[1.349, 7.557, 9.046], [4.52, 8.802, 9.439], [6.081, 4.408, 8.225], [1.734, 2.161, 7.389], [3.764, 2.629, 9.221], [4.956, 9.423, 1.789], [4.679, 2.154, 6.597], [3.659, 2.194, 1.428], [6.637, 5.751, 3.436], [2.486, 7.547, 1.383], [5.517, 10.061, 6.827]], "O": [[9.445, 5.541, 2.336], [6.179, 4.406, 0.141], [6.554, 6.878, 8.8], [2.934, 0.064, 0.135], [1.158, 1.406, 4.905], [6.893, 0.635, 2.259], [0.272, 5.908, 0.078], [9.65, 0.892, 1.029], [0.283, 2.845, 3.22], [1.842, 6.883, 6.272], [3.365, 0.263, 8.095], [2.704, 8.738, 4.065], [1.323, 0.266, 2.409], [8.957, 5.168, 9.363], [7.403, 1.797, 7.734], [2.839, 3.349, 3.67], [9.44, 3.507, 1.016], [9.8, 7.165, 5.159], [1.168, 4.47, 8.705], [9.69, 7.638, 7.892], [9.475, 2.172, 9.314], [10.349, 10.021, 9.388], [7.669, 9.398, 0.58], [9.996, 8.35, 0.834], [5.807, 0.587, 10.464], [7.885, 6.113, 6.638], [9.36, 4.836, 4.579], [8.023, 8.715, 6.214], [9.224, 0.489, 3.965], [5.373, 2.984, 3.59], [3.205, 4.805, 10.383], [9.571, 3.121, 6.955], [7.702, 6.32, 0.681], [4.121, 0.262, 4.583], [6.662, 0.634, 4.985], [9.768, 0.626, 7.077], [7.984, 2.974, 3.354], [4.152, 6.292, 8.486], [5.038, 6.717, 0.432], [5.719, 8.473, 4.395], [8.219, 7.944, 3.057], [1.099, 2.376, 0.197], [1.373, 6.399, 3.723], [7.127, 3.806, 5.804], [3.46, 8.478, 7.06], [4.072, 6.818, 3.39], [10.371, 5.375, 6.95], [1.085, 9.601, 6.661], [5.257, 6.309, 5.77], [4.418, 4.789, 2.037], [1.211, 4.129, 5.456]], "Si": [[2.514, 7.344, 3.145], [1.487, 2.955, 4.372], [4.107, 3.233, 2.635], [5.104, 7.26, 9.457], [4.349, 9.602, 7.914], [5.484, 6.795, 4.252], [10.023, 2.214, 0.199], [8.982, 1.805, 7.799], [5.128, 0.761, 5.752], [3.371, 1.872, 7.71], [8.888, 7.448, 6.506], [6.291, 10.315, 1.139]]}}, "run_times": ["melt and quench on the learned potential PET-MAD-S 1.6 (with VASP's single points, to correct its pressure), 6 runs (100 to 103 atoms): 12,759 to 13,403 s each on 4 vCPUs (AMD EPYC).", "r²SCAN+rVV10 relaxation in VASP, 6 runs (100 to 103 atoms): 306 to 726 s each on 16 vCPUs (AMD EPYC).", "r²SCAN response to a field in VASP, 4 runs (100 to 103 atoms): 903 to 1,217 s each on 16 vCPUs (AMD EPYC).", "r²SCAN+rVV10 force constants in VASP, 4 runs (100 to 103 atoms): 422 to 652 s each on 16 vCPUs (AMD EPYC).", "r²SCAN+rVV10 elastic constants in VASP, 6 runs (100 to 103 atoms): 808 to 1,447 s each on 16 vCPUs (AMD EPYC).", "HSE06 levels in VASP, 4 runs (100 to 103 atoms): 109 to 168 s each on 16 vCPUs (AMD EPYC).", "r²SCAN optical spectrum in VASP, 4 runs (100 to 103 atoms): 365 to 742 s each on 16 vCPUs (AMD EPYC)."]}